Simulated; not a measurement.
{"formula": "Rb2TaBr4Cl2", "space_group": "C2/m", "property": "relaxed structure and formation energy", "method": {"name": "r²SCAN+rVV10", "program": "dft"}, "notes": ["A learned potential took the relaxation's first steps, and DFT finished it. No distortion of lower symmetry was looked for, except any that an order of spins or orbitals brings, so the crystal may be unstable against one.", "The values with spin–orbit coupling rest on a further run, with no atom moved and the spins started along c. All the others leave it out.", "The hull is built from a list of measured and predicted phases of these elements, in the same method. Most of those were relaxed by a learned potential and then loosely by DFT, which in a few left the potential's cell as it was.", "In our tests the cohesive energies of 22 transition metals missed by 0.4 eV per atom on average, and a compound carries its elements' errors in proportion.", "The formation energy is relative to bcc Rb, bcc Ta, solid Br₂ and Cl₂ molecules.", "Our list of phases has no other structure of this formula, so none was compared.", "Its gap is called direct or indirect in the zone of the magnetic cell, which is twice as large as the crystal's primitive cell and folds its bands.", "Without a U, the gap in r²SCAN+rVV10 of a compound with moments on an open d shell can be several times too narrow.", "The magnetic orders were compared without spin–orbit coupling, which is strong on Ta, and can change which is lowest.", "r²SCAN+rVV10 can choose the wrong magnetic order, or give one to a crystal that really has none."], "values": {"formation_energy_eV_per_atom": -1.66, "energy_above_hull_meV_per_atom": 11, "cohesive_energy_eV_per_atom": 3.72, "band_gap_eV": 0.62, "gap_is_direct": false, "least_direct_gap_eV": 0.65, "density_g_per_cm3": 4.51, "volume_Å3_per_atom": 30.35, "magnetic_order": "antiferromagnetic", "kind_of_order_is_decided_in_this_method": true, "net_moment_μB_per_formula_unit": 0.0, "formation_energy_with_spin_orbit_eV_per_atom": -1.658, "band_gap_with_spin_orbit_eV": 0.6, "dimensions_of_bonding": 3, "is_polar": false, "nearest_neighbours_Å": {"Ta–Cl": 2.35, "Ta–Br": 2.6, "Rb–Cl": 3.49}, "neighbours": {"Rb": "4 Cl (1 at 3.49, 2 at 3.74 and 1 at 4.16 Å) and 8 Br (4 at 3.54, 2 at 3.61 and 2 at 3.73 Å) [RbCl₄Br₈ anticuboctahedron]", "Ta": "2 Cl at 2.35 Å (180° apart) and 4 Br at 2.60 Å [TaCl₂Br₄ octahedron]", "Br": "1 Ta at 2.60 Å and 4 Rb (2 at 3.54, 1 at 3.61 and 1 at 3.73 Å)", "Cl": "1 Ta at 2.35 Å and 4 Rb (1 at 3.49, 2 at 3.74 and 1 at 4.16 Å)"}, "lowest_mixture_of_other_formulas": [{"formula": "Rb2TaBr6", "space_group": "C2/m", "share_of_atoms": 0.667, "formation_energy_eV_per_atom": -1.508, "structure_is_from": "OQMD"}, {"formula": "Rb2TaCl6", "space_group": "I4/mmm", "share_of_atoms": 0.333, "formation_energy_eV_per_atom": -1.995, "structure_is_by_analogy": true}], "energy_above_that_mixture_meV_per_atom": 11}, "structure": {"cell": {"a": 12.108, "b": 7.486, "c": 6.042, "beta": 94.01}, "sites": [["Rb", "4i", 0.3429, 0, 0.7276], ["Ta", "2a", 0, 0, 0], ["Br", "8j", 0.0973, 0.2481, 0.7838], ["Cl", "4i", 0.1497, 0, 0.2704]], "relaxed_in": "r²SCAN+rVV10", "before_relaxation": {"source": "a calculated one from the Alexandria database", "space_group": "C2/m", "cell": {"a": 12.542, "b": 7.66, "c": 6.434, "beta": 95.36}, "sites": [["Rb", "4i", 0.3365, 0, 0.7494], ["Ta", "2a", 0, 0, 0], ["Br", "8j", 0.09, 0.2424, 0.7912], ["Cl", "4i", 0.1513, 0, 0.2539]]}}, "notes_on_the_results": {"on_the_method": {"known_error": "On compounds with a large volume per atom in our tests, it missed measured formation enthalpies by 0.06 eV per atom and volumes by 1.7% on average. Its competing phases and elements may have used any of our builds. Put on one zero, their energies agreed within 0.13 meV per atom in nine of ten, but about one magnetic run in fifty ended in another state."}}, "run_times": {"relaxation_and_ground_state": ["The learned potential PET-MAD, first guess at the structure, which DFT may not use (9 atoms): 11 s on 4 vCPUs (AMD EPYC).", "r²SCAN+rVV10 single point, 4 runs (9 atoms): from 11 s (72 k-points, light settings) to 21 s (30 k-points, spin-polarised) on 4 vCPUs (Intel Xeon), summing to 71 s.", "r²SCAN+rVV10 single point, 9 runs (spin-polarised): from 7 s (18 atoms, 32 k-points, light settings) to 33 s (18 atoms, 108 k-points) on 16 vCPUs (Intel Xeon), summing to 1.9 min.", "r²SCAN+rVV10 relaxation (9 atoms, 72 k-points, spin-polarised, 6 steps): 18 s on 16 vCPUs (Intel Xeon).", "r²SCAN+rVV10 single point with band energies, 3 runs (18 atoms, spin-polarised): from 19 s (24 k-points, bands at 12 k-points) to 65 s (108 k-points, bands at 155 k-points) on 16 vCPUs, summing to 1.9 min.", "r²SCAN+rVV10+SOC single point with band energies (18 atoms, 24 k-points, bands at 12 k-points): 61 s on 16 vCPUs (Intel Xeon).", "Together these used 88 vCPU-minutes."]}}